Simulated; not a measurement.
{"formula": "Zr2InC", "space_group": "P6_3/mmc", "property": "the elastic constants, and the bulk, shear and Young's moduli, in HSE06", "method": {"name": "small strains in HSE06, starting from the crystal as relaxed in HSE06", "program": "dft", "run_in": "HSE06", "as_run": ["The DFT code strained the relaxed crystal in HSE06. Its stresses are corrected for a coarse k-mesh by runs of r²SCAN. r²SCAN has next to no gap there, so a second coarse mesh checks that correction."], "in_general": "The crystal is relaxed in HSE06, with D3 dispersion if its ground state is in HSE06+D3 or has layers, chains or molecules, and strained slightly along each independent direction, in its magnetic order. Each cell's atoms are relaxed on a coarse k-mesh, and r²SCAN's change of stress on a fine one corrects for that, except in magnetic, correlated or nearly gapless insulators. The moduli are Hill's means at 0 K. The DFT code relaxes the crystal and each strained cell's atoms, and gives the stresses. Our own scripts combine them and fit the constants.", "caveats": ["Those differ slightly, which adds to the error of any difference between the runs, and can by itself fail a check."]}, "values": {"bulk_modulus_in_HSE06_in_GPa": 129, "shear_modulus_in_HSE06_in_GPa": 94, "Young's_modulus_in_HSE06_in_GPa": 227}, "structure": {"cell": {"a": 3.349, "c": 15.029}, "sites": [["Zr", "4f", "1/3", "2/3", 0.5817], ["In", "2c", "1/3", "2/3", 0.25], ["C", "2a", 0, 0, 0]], "relaxed_in": "HSE06", "starting_structure": "a calculated one from the Materials Project"}, "notes_on_the_results": {"notes": ["The DFT code strained the relaxed crystal in HSE06. Its stresses are corrected for a coarse k-mesh by runs of r²SCAN. r²SCAN has next to no gap there, so a second coarse mesh checks that correction.", "Elastic constants in GPa (atoms relaxed under strains of about 2%, x along a and y in the plane of a and b): C₁₁ = 277, C₁₂ = 66.0, C₁₃ = 60.1, C₃₃ = 240, C₄₄ = 82.0.", "A polycrystal, by Hill's mean: bulk modulus 129 GPa, shear modulus 93.8 GPa, Young's modulus 227 GPa, Poisson's ratio 0.21.", "With 162 k-points on the coarse mesh in place of 128, the bulk and shear moduli are 129 and 94.4 GPa, and single strains' stiffnesses move by up to 2%.", "Held at HSE06's lattice and not its own, and with its atoms relaxed, r²SCAN gives a bulk modulus of 131 GPa and a shear modulus of 90.5 GPa."], "on_the_method": {"caveats": ["With 162 k-points on the coarse mesh in place of 128, the bulk and shear moduli are 129 and 94.4 GPa, and single strains' stiffnesses move by up to 2%."]}}, "run_times": {"this_calculation": ["r²SCAN relaxation in a fixed cell for the elastic constants, 5 runs (8 atoms, 2,000 k-points): from 15 s (4 steps) to 78 s (5 steps) on 16 vCPUs (AMD EPYC), summing to 3.2 min.", "HSE06 relaxation in a fixed cell for the elastic constants, 4 runs (8 atoms, 128 k-points, 3 steps): 52 s to 3.1 min each on 16 vCPUs (AMD EPYC), summing to 6.5 min.", "r²SCAN single point for the elastic constants, 8 runs (8 atoms): from 5 s (128 k-points) to 29 s (162 k-points) on 4 vCPUs, summing to 2.6 min.", "r²SCAN single point for the elastic constants, 2 runs (8 atoms, 2,000 k-points): 37 to 39 s each on 4 vCPUs (Intel Xeon).", "r²SCAN single point for the elastic constants, 2 runs (8 atoms, 2,000 k-points): 16 to 31 s each on 16 vCPUs.", "HSE06 single point for the elastic constants, 4 runs (8 atoms, 162 k-points): 28 to 58 s each on 16 vCPUs (AMD EPYC), summing to 2.7 min.", "Together these used 3.8 vCPU-hours."]}}